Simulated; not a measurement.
{"formula": "Y2NiRhAl", "space_group": "Imm2", "property": "plasma frequency and Fermi velocity", "method": {"name": "r²SCAN", "program": "The DFT code and BoltzTraP2 26.3.1", "known_error": "In our tests on 28 metals, its plasma frequencies missed the measured ones by 13% in the median and were mostly too high, most of all in the magnets Fe and FeSn, at 1.7 and 2.6 times the measured."}, "notes": ["BoltzTraP2 interpolated the bands from 887 irreducible k-points. The sums over the Fermi surface are at 300 K, without spin–orbit coupling. The plasma frequency is Drude's, unscreened. All electrons are taken to have one mean free path λ, which isn't calculated. Correlations that make electrons heavier are left out."], "values": {"plasma_frequency_eV": 4.11, "rms_fermi_velocity_1e5_m_per_s": 4.02, "resistivity_times_mean_free_path_1e-16_ohm_m2": 12.8, "lowest_plasma_frequency_eV": 2.75, "highest_plasma_frequency_eV": 5.36, "resistivity_times_mean_free_path_along_best_axis_1e-16_ohm_m2": 9.17, "resistivity_times_mean_free_path_along_worst_axis_1e-16_ohm_m2": 23.8}, "structure": {"cell": {"a": 4.147, "b": 8.405, "c": 5.562}, "sites": [["Y", "4d", 0, 0.2985, 0], ["Ni", "2a", 0, 0, 0.2515], ["Rh", "2a", 0, 0, 0.7286], ["Al", "2b", 0, 0.5, 0.5045]], "relaxed_in": "r²SCAN", "starting_structure": "a calculated one from the Open Quantum Materials Database"}, "ground_state": {"method": "r²SCAN", "program": "dft", "energy_above_hull_meV_per_atom": 5, "magnetic_order": "none"}, "notes_on_the_results": {"notes": ["The plasma frequency is 5.36 eV along a, 3.79 along b and 2.75 along c, with a root mean square of 4.11. On their own k-mesh, these sums have 0.78 states per eV and atom at the Fermi level.", "The resistivity times λ is 9.17 × 10⁻¹⁶ Ω m² along a, 12.1 along b and 23.8 along c, with a harmonic mean of 12.8."]}, "run_times": {"this_property": ["r²SCAN single point with band energies, 4 runs (5 atoms, 576 k-points): from 19 s (bands at 132 k-points) to 33 s (bands at 320 k-points) on 4 vCPUs (AMD EPYC), summing to 1.7 min.", "r²SCAN single point with band energies (5 atoms, 576 k-points, bands at 887 k-points): 13 s on 16 vCPUs (Intel Xeon).", "BoltzTraP2, band interpolation and Boltzmann transport, 3 runs (5 atoms, 4 bands): from 5 s (132 irreducible k-points) to 8 s (887 irreducible k-points) on 4 vCPUs (AMD EPYC), summing to 18 s.", "Together these used 12 vCPU-minutes."]}}